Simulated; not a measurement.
{"formula": "TbAl4", "space_group": "Imma", "property": "surface energy and work function", "of": {"face": "(0 1 1)", "terminations": ["Al, with Tb at 0.78 Å beneath it as cut", "Tb, with Al at 0.55 Å beneath it as cut"]}, "method": {"name": "r²SCAN on a slab", "program": "our DFT code", "known_error": "In our r²SCAN tests, work functions were 0.2 eV too low on average and up to 0.7 (37 faces of 16 crystals), and five elements' mean surface energies within 21% of measurement; compounds' are untested."}, "notes": ["The surface stress is rough: in our test on one face of a metal, it went from 0.8 to 1.9 N/m with the mesh and the thickness.", "The cut breaks 30.2 Tb–Al (3.07 to 3.15 Å) and 12.1 Al–Al (2.72 to 3.13 Å) bonds per nm², for the two new faces together.", "The slab's two sides differ, so its energy and stress are their means, and any pair of numbers is in the order of the terminations.", "The slab is bare and stoichiometric. A learned potential (PET-OMat) chose its cut and starting positions, from which r²SCAN relaxed it, with its middle held. A reconstruction may have been missed, and no other thickness was tried.", "The remaining notes are on the crystal's structure and ground state.", "Tb is calculated as trivalent, with its 4f electrons held in the core, so their moment and levels are left out. Its PAW file is pslibrary's, regenerated with an added f projector that was set by agreement with VASP."], "caution": "Some of these results are doubtful; see the notes after them.", "values": {"mean_surface_energy_J_per_m2": 1.32, "work_function_eV": [3.82, 2.72], "mean_tensile_surface_stress_averaged_over_directions_N_per_m": 0.1, "outer_atoms_move_out_from_slab_middle_A": [{"Al": -0.58}, {"Tb": -0.18}]}, "structure": {"cell": {"a": 4.405, "b": 6.258, "c": 13.672}, "sites": [["Tb", "4e", 0, 0.25, 0.3875], ["Al", "4a", 0, 0, 0], ["Al", "4e", 0, 0.25, 0.6134], ["Al", "8h", 0, 0.0366, 0.8019]], "relaxed_in": "r²SCAN", "starting_structure": "a calculated one from the Materials Project", "slab": {"atoms": 30, "thickness_A": 17.1, "surface_cell": {"a": 4.4, "b": 7.83, "gamma": 73.7}}}, "ground_state": {"method": "r²SCAN", "program": "our DFT code", "energy_above_hull_meV_per_atom": 13, "magnetic_order_without_4f_moments": "none"}, "notes_on_the_results": {"notes": ["The final run, on a finer mesh than the relaxation's, leaves forces of up to 0.09 eV/Å, so the moves are rough.", "Another cut of this face gives 1.19 J/m².", "Another cut of this face gives 1.3 J/m²."]}, "run_times": {"this_property": ["The learned potential PET-OMat, first guess at the structure, which DFT may not use (10 atoms): 10 s on 4 vCPUs (Intel Xeon).", "The learned potential PET-OMat, screening and relaxations of candidate slabs, 4 runs (at most 112 atoms): from 38 s (1 face) to 2.9 min (14 faces) on 16 vCPUs, summing to 5.2 min.", "Our DFT code, r²SCAN relaxation in a fixed cell (50 atoms, 18 k-points, cell with vacuum, 5 steps): 5 s on one H100 GPU.", "Our DFT code, r²SCAN relaxation in a fixed cell, 5 runs (cell with vacuum): from 10 s (20 atoms, 54 k-points, 4 steps) to 43 s (60 atoms, 25 k-points, 5 steps) on 16 vCPUs (AMD EPYC), summing to 2.5 min.", "Our DFT code, r²SCAN single point, 4 runs: from 59 s (10 atoms, 1,080 k-points) to 2.4 min (20 atoms, 630 k-points) on 4 vCPUs, summing to 7.1 min.", "Our DFT code, r²SCAN single point, 8 runs: from 15 s (20 atoms, 117 k-points, cell with vacuum) to 1.9 min (60 atoms, 49 k-points, cell with vacuum) on 16 vCPUs, summing to 6.2 min.", "Together these used 4.2 vCPU-hours and 5 s of an H100.", "These runs were for 6 cuts of its faces together."]}}